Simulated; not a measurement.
{"formula": "TaCoSi", "space_group": "Pnma", "property": "surface energy and work function", "of": {"face": "(0 0 1)", "termination": "Co, with Si at 0.37 Å beneath it as cut"}, "method": {"name": "r²SCAN on a slab", "program": "dft", "known_error": "In our r²SCAN tests, work functions were 0.2 eV too low on average and up to 0.7 (37 faces of 16 crystals), and five elements' mean surface energies within 21% of measurement; compounds' are untested."}, "notes": ["The slab has no spin, so any moment that Co would take up at the face is left out.", "The surface stress is rough: in our test on one face of a metal, it went from 0.8 to 1.9 N/m with the mesh and the thickness.", "The slab is bare and stoichiometric. A learned potential (PET-OMat) chose its cut and starting positions, from which r²SCAN relaxed it. A reconstruction may have been missed, and no other thickness was tried.", "The values leave out spin–orbit coupling."], "structure": {"cell": {"a": 6.179, "b": 3.63, "c": 6.973}, "sites": [["Ta", "4c", 0.0193, 0.25, 0.1798], ["Co", "4c", 0.1404, 0.25, 0.564], ["Si", "4c", 0.2756, 0.25, 0.883]], "relaxed_in": "r²SCAN", "starting_structure": "a calculated one from the Materials Project", "slab": {"atoms": 24, "thickness_A": 13.9, "surface_cell": {"a": 3.63, "b": 6.18, "gamma": 90.0}}}, "values": {"surface_energy_J_per_m2": 3.13, "work_function_eV": 4.49, "tensile_surface_stress_averaged_over_directions_N_per_m": 3.0, "outer_atoms_move_out_from_slab_middle_A": {"Co": -0.23}}, "ground_state": {"method": "r²SCAN", "program": "dft", "energy_above_hull_meV_per_atom": 0, "magnetic_order": "none"}, "notes_on_the_results": {"notes": ["The cut breaks 17.8 Co–Si (2.27 Å), 17.8 Ta–Co (2.78 to 2.89 Å), 8.9 Co–Co (2.66 Å), 8.9 Ta–Si (2.61 Å) and 8.9 Ta–Ta (3.11 Å) bonds per nm², for the two new faces together."]}, "run_times": {"this_property": ["The learned potential PET-OMat, first guess at the structure, which DFT may not use (12 atoms): 7 s on 4 vCPUs (Intel Xeon).", "The learned potential PET-OMat, screening and relaxations of candidate slabs, 3 runs (at most 112 atoms): from 41 s (1 face) to 2.6 min (13 faces) on 16 vCPUs, summing to 4.0 min.", "r²SCAN relaxation in a fixed cell, 3 runs (cell with vacuum): from 25 s (24 atoms, 60 k-points, 5 steps) to 74 s (60 atoms, 24 k-points, 5 steps) on 16 vCPUs (AMD EPYC), summing to 2.7 min.", "r²SCAN single point, 6 runs: from 18 s (12 atoms, 1,320 k-points) to 72 s (60 atoms, 48 k-points, cell with vacuum) on 16 vCPUs (AMD EPYC), summing to 3.6 min.", "Together these used 2.7 vCPU-hours.", "These runs were for 3 cuts of its faces together."]}}